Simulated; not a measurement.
{"material": "amorphous Si₆₅H₁₉N₁₆ at 2.004 g/cm³", "family": "covalent amorphous films", "design": {"base": "Si", "second": "H", "second_percent": 19, "third": "N", "third_percent": 16, "fourth": null, "fourth_percent": 0, "packing": 84}, "nominal_atomic_percent": {"H": 19.0, "N": 16.0, "Si": 65.0}, "method": "One cell of this glass, which learned potentials quenched from the melt and DFT then relaxed. One cell's values scatter about the glass's. Springs hindered gas molecules from forming while it was hot, and where there is Si they also hinder any O from bonding to C or H. The density is an input. So fast a quench leaves far more dangling bonds than a real film has, and the composition may really crystallise or unmix. VASP then calculated the cells in r²SCAN+rVV10 at one k-point, without spin. A learned potential proposes how the ions follow a strain or a field, and directions in which it slides are pinned. That can leave one cell's modulus a fifth too high. The moduli are Voigt's averages, an upper bound. Neighbours are counted within 0.4 Å of the sum of their covalent radii but not across four-membered rings, and their means are over the atoms other than hydrogen. The mean bond length averages each kind of bond's median, and leaves out bonds to hydrogen. The formation energy is from the elements' crystals and molecules, with no correction. The electrons' responses are plain r²SCAN's. The spectrum is of independent electrons on a finer mesh, with the empty bands raised by HSE06's shift. The index is at 633 nm, from ε∞ in a finite field, with that spectrum's dispersion.", "check_against_measurements": {"summary": "Against measurements on deposited films, at their measured densities, this method's mean error, and its root-mean-square error in a change, were: Young's modulus 15% high and 31% (9 cases, and 4 with no value); index 31% high and 76% (10 cases, and 7 with no value); dielectric constant κ 4% low and 23% (13 cases, and 1 with no value). Over amorphous materials of all sorts, they were 1% high and 2% for 50 bond lengths, and 1% high and 13% for 53 coordination numbers. The index did no better than predicting no change. No formation energy or thermal conductivity was compared.", "properties": {"Young's modulus": {"bar": "missed, with an error in a change of 31%, against a bar of 22% and 143% for predicting no change", "least_change_taken_as_resolved": "37%"}, "dielectric constant κ": {"bar": "missed, with an error in a change of 23%, against a bar of 15% and 40% for predicting no change", "least_change_taken_as_resolved": "27%"}, "mean bond length": {"bar": "missed, with an error in a change of 2.7% among films, against a bar of 2% and 22% for predicting no change", "least_change_taken_as_resolved": "4%"}, "mean coordination number": {"bar": "missed, with an error in a change of 13% (15% among films), against a bar of 10% and 69% for predicting no change", "least_change_taken_as_resolved": "17%"}}, "failed": {"refractive index": "an error in a change of 76%, against a bar of 3.5% and 18% for predicting no change"}}, "atoms_in_the_cell": {"H": 22, "N": 18, "Si": 75}, "density_g_per_cm3": 2.004, "youngs_modulus_gpa": 85.103, "mean_coordination": 3.72, "mean_bond_length_angstrom": 2.206, "formation_energy_ev_per_atom": -0.075, "pressure_gpa": -3.411, "static_dielectric_constant": 10.712, "refractive_index": 3.38, "bulk_modulus_gpa": 46.737, "shear_modulus_gpa": 35.563, "electronic_dielectric_constant": 8.966, "hse06_gap_between_levels_at_gamma_ev": 0.87, "failures": [], "structure_from_the_learned_potential": {"cubic_cell_side_angstrom": 12.542, "positions_angstrom": {"H": [[7.586, 4.692, 7.011], [7.338, 4.507, 9.262], [6.075, 11.336, 10.21], [11.094, 1.167, 8.913], [0.443, 3.681, 3.024], [0.458, 3.447, 10.147], [0.541, 6.314, 5.896], [5.438, 4.722, 1.23], [0.025, 2.447, 8.016], [10.158, 1.606, 0.735], [9.445, 5.259, 10.25], [4.595, 2.894, 11.476], [4.475, 3.428, 2.068], [10.917, 3.142, 3.933], [10.116, 4.237, 11.862], [0.719, 0.552, 2.025], [8.357, 3.567, 4.7], [12.027, 2.731, 12.432], [10.982, 5.422, 6.222], [9.281, 2.19, 6.841], [8.949, 1.368, 11.52], [9.931, 5.173, 8.32]], "N": [[1.342, 4.487, 12.334], [4.057, 5.683, 9.435], [2.31, 7.02, 7.733], [6.149, 5.321, 11.389], [2.052, 1.833, 0.302], [6.557, 7.022, 9.229], [0.593, 9.016, 9.306], [3.905, 3.654, 11.458], [0.546, 3.219, 2.131], [1.308, 6.355, 10.229], [2.775, 1.755, 3.135], [12.041, 6.776, 8.176], [0.551, 8.858, 6.517], [8.878, 6.057, 10.523], [3.483, 6.289, 12.089], [11.3, 7.636, 10.956], [5.606, 10.724, 3.62], [1.926, 4.271, 8.135]], "Si": [[9.772, 7.066, 11.608], [4.45, 5.291, 11.074], [5.49, 0.595, 0.23], [5.89, 9.432, 4.795], [8.682, 6.859, 4.354], [0.578, 10.902, 3.571], [3.416, 9.645, 11.359], [6.614, 5.321, 0.553], [3.594, 11.555, 0.193], [0.745, 7.218, 7.038], [0.358, 8.803, 4.773], [10.36, 5.132, 0.509], [6.279, 0.25, 10.536], [7.526, 12.454, 1.305], [1.711, 6.167, 11.938], [5.762, 5.559, 4.545], [4.906, 2.847, 7.112], [9.108, 1.734, 1.777], [1.098, 2.935, 8.914], [7.033, 0.372, 5.291], [12.506, 7.404, 9.707], [3.326, 5.048, 4.645], [1.071, 9.811, 10.791], [2.51, 10.549, 2.165], [6.399, 7.648, 1.048], [11.078, 10.843, 2.51], [2.46, 1.009, 9.468], [10.737, 12.424, 9.579], [2.469, 3.299, 12.196], [4.049, 7.793, 0.271], [12.116, 8.65, 12.216], [10.523, 10.733, 7.942], [3.899, 10.968, 3.964], [1.503, 1.796, 1.984], [10.572, 6.174, 7.439], [8.686, 10.964, 12.364], [10.381, 11.813, 5.884], [4.785, 1.081, 8.81], [3.918, 3.071, 3.397], [9.136, 7.801, 6.51], [12.434, 3.923, 0.681], [9.143, 1.227, 5.708], [10.974, 10.673, 0.243], [10.422, 8.439, 4.574], [4.492, 11.485, 7.828], [7.913, 8.716, 11.929], [6.122, 4.89, 6.792], [3.714, 8.102, 7.602], [2.026, 11.913, 7.734], [2.465, 8.208, 1.946], [5.157, 1.802, 5.055], [8.667, 0.139, 10.72], [9.385, 10.546, 4.068], [3.688, 8.963, 5.399], [6.834, 8.702, 9.656], [2.412, 7.417, 4.144], [8.475, 4.121, 1.58], [2.378, 5.779, 8.936], [10.452, 1.722, 3.82], [12.235, 0.277, 4.787], [1.975, 0.414, 11.745], [8.297, 9.623, 7.866], [5.208, 6.437, 8.295], [1.596, 1.11, 6.087], [7.913, 4.69, 3.817], [0.533, 7.178, 1.141], [12.426, 11.853, 11.272], [6.639, 7.616, 3.542], [7.259, 5.715, 10.102], [6.579, 10.895, 6.601], [0.279, 9.955, 7.858], [4.582, 9.635, 9.294], [3.206, 0.653, 4.479], [2.711, 3.581, 6.685], [7.141, 11.552, 3.416]]}}, "structure_relaxed_by_dft": {"cubic_cell_side_angstrom": 12.542, "positions_angstrom": {"H": [[7.582, 4.672, 7.018], [7.325, 4.491, 9.255], [6.077, 11.344, 10.195], [11.124, 1.156, 8.927], [0.475, 3.675, 3.014], [0.341, 3.462, 10.13], [0.56, 6.297, 5.898], [5.433, 4.716, 1.245], [0.029, 2.447, 7.981], [10.191, 1.569, 0.734], [9.43, 5.207, 10.297], [4.598, 2.908, 11.474], [4.489, 3.449, 2.059], [10.908, 3.142, 3.905], [10.131, 4.22, 11.778], [0.723, 0.529, 2.029], [8.299, 3.49, 4.64], [12.024, 2.695, 12.418], [10.986, 5.444, 6.215], [9.292, 2.197, 6.862], [8.97, 1.374, 11.537], [9.906, 5.208, 8.311]], "N": [[1.32, 4.472, 12.31], [4.049, 5.709, 9.444], [2.317, 7.032, 7.747], [6.148, 5.323, 11.391], [2.051, 1.821, 0.291], [6.554, 7.017, 9.236], [0.614, 9.028, 9.302], [3.892, 3.651, 11.427], [0.565, 3.209, 2.119], [1.3, 6.383, 10.253], [2.795, 1.725, 3.11], [12.038, 6.787, 8.182], [0.557, 8.846, 6.51], [8.884, 6.037, 10.523], [3.471, 6.267, 12.113], [11.289, 7.68, 10.957], [5.631, 10.705, 3.602], [1.897, 4.289, 8.166]], "Si": [[9.774, 7.057, 11.611], [4.445, 5.289, 11.077], [5.497, 0.672, 0.234], [5.917, 9.42, 4.796], [8.682, 6.816, 4.378], [0.626, 10.9, 3.602], [3.455, 9.63, 11.376], [6.611, 5.294, 0.556], [3.636, 11.557, 0.187], [0.758, 7.207, 7.044], [0.371, 8.796, 4.759], [10.373, 5.087, 0.46], [6.285, 0.256, 10.531], [7.523, 12.446, 1.301], [1.696, 6.165, 11.968], [5.75, 5.543, 4.547], [4.865, 2.852, 7.11], [9.109, 1.722, 1.751], [1.056, 2.954, 8.933], [7.036, 0.383, 5.301], [12.503, 7.427, 9.715], [3.296, 5.03, 4.617], [1.103, 9.799, 10.809], [2.538, 10.575, 2.149], [6.405, 7.614, 1.072], [11.102, 10.917, 2.547], [2.448, 1.046, 9.492], [10.732, 12.415, 9.582], [2.453, 3.283, 12.159], [4.057, 7.778, 0.282], [12.166, 8.643, 12.238], [10.522, 10.723, 7.944], [3.916, 10.979, 3.953], [1.511, 1.776, 1.973], [10.574, 6.195, 7.436], [8.695, 10.974, 12.381], [10.377, 11.817, 5.896], [4.776, 1.115, 8.829], [3.918, 3.066, 3.376], [9.14, 7.828, 6.502], [12.427, 3.893, 0.668], [9.139, 1.236, 5.73], [10.996, 10.696, 0.257], [10.425, 8.42, 4.544], [4.464, 11.494, 7.857], [7.918, 8.718, 11.956], [6.122, 4.889, 6.801], [3.715, 8.122, 7.609], [1.994, 11.946, 7.743], [2.458, 8.24, 1.913], [5.162, 1.807, 5.061], [8.665, 0.153, 10.728], [9.368, 10.567, 4.078], [3.716, 8.981, 5.398], [6.844, 8.699, 9.666], [2.433, 7.449, 4.106], [8.477, 4.108, 1.547], [2.37, 5.799, 8.959], [10.415, 1.73, 3.815], [12.24, 0.267, 4.791], [1.984, 0.398, 11.754], [8.297, 9.632, 7.876], [5.203, 6.447, 8.296], [1.621, 1.159, 6.075], [7.881, 4.653, 3.793], [0.498, 7.152, 1.215], [12.448, 11.848, 11.266], [6.646, 7.598, 3.563], [7.262, 5.703, 10.101], [6.553, 10.906, 6.613], [0.275, 9.945, 7.849], [4.583, 9.634, 9.308], [3.214, 0.644, 4.478], [2.674, 3.627, 6.684], [7.139, 11.586, 3.414]]}}, "run_times": ["melt and quenches on learned NEPs in LAMMPS, and an anneal on PET-MAD-S 1.6, 6 runs (114 to 115 atoms): 2,601 to 4,213 s each on 4 vCPUs (AMD EPYC, Intel Xeon).", "r²SCAN+rVV10 relaxation in VASP, 6 runs (114 to 115 atoms): 444 to 1,184 s each on 16 vCPUs (AMD EPYC).", "r²SCAN response to a field in VASP, 4 runs (114 to 115 atoms): 1,097 to 3,749 s each on 16 vCPUs (AMD EPYC, Intel Xeon).", "r²SCAN+rVV10 force constants in VASP, 4 runs (114 to 115 atoms): 570 to 908 s each on 16 vCPUs (AMD EPYC, Intel Xeon).", "r²SCAN+rVV10 elastic constants in VASP, 6 runs (114 to 115 atoms): 791 to 2,000 s each on 16 vCPUs (AMD EPYC, Intel Xeon).", "HSE06 levels in VASP, 4 runs (114 to 115 atoms): 86 to 175 s each on 16 vCPUs (AMD EPYC).", "r²SCAN optical spectrum in VASP, 4 runs (114 to 115 atoms): 422 to 1,079 s each on 16 vCPUs (AMD EPYC, Intel Xeon)."]}